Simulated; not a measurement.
{"formula": "Bi2WO6", "space_group": "Aea2", "property": "surface energy and band edges", "of": {"face": "(1 1 1)", "terminations": ["O, with O at 0.16 Å and Bi at 0.31 Å beneath it as cut", "Bi, with BiO2 at 0.19 Å beneath it as cut"]}, "method": {"name": "r²SCAN on a slab", "program": "dft"}, "notes": ["The cut breaks 12.1 Bi–O (2.18 to 2.59 Å) and 3.0 W–O (2.17 Å) bonds per nm², for the two new faces together.", "The slab's two sides differ, so its energy and stress are their means, and any pair of numbers is in the order of the terminations.", "The slab is bare and stoichiometric. A learned potential (PET-OMat) chose its cut.", "The values leave out spin–orbit coupling."], "caution": "Some of these results are doubtful; see the notes after them.", "values": {"mean_surface_energy_J_per_m2": null, "ionisation_energy_eV": null, "electron_affinity_eV": null}, "structure": {"cell": {"a": 5.496, "b": 16.562, "c": 5.518}, "sites": [["Bi", "8b", 0.0246, 0.1733, 0], ["W", "4a", 0, 0, 0.463], ["O", "8b", 0.0774, 0.1071, 0.3889], ["O", "8b", 0.2341, 0.2494, 0.7131], ["O", "8b", 0.2434, 0.4795, 0.1703]], "relaxed_in": "r²SCAN", "starting_structure": "a calculated one from the Materials Project", "slab": {"atoms": 90, "thickness_A": 19.0, "surface_cell": {"a": 7.79, "b": 8.73, "gamma": 102.9}}}, "ground_state": {"method": "r²SCAN", "program": "dft", "energy_above_hull_meV_per_atom": 0, "magnetic_order": "none"}, "notes_on_the_results": {"notes": ["As cut, the slab has an electric field inside, from a polar cut or from charge that passes between its sides, and it wasn't relaxed. Another termination of this face needn't have one. Such a field tilts a slab's levels, and makes its energy depend on its thickness. So its figures are unreliable, and none is given as a value.", "The remaining notes are on the crystal's structure and ground state.", "Without spin–orbit coupling, a wide gap in r²SCAN of an oxide of Bi is typically within about 10% of the measured edge of absorption."], "on_the_method": {"known_error": "None applies, since it gives no value."}}, "run_times": {"this_property": ["The learned potential PET-OMat, first guess at the structure, which DFT may not use (18 atoms): 9 s on 4 vCPUs (Intel Xeon).", "The learned potential PET-OMat, screening and relaxations of candidate slabs, 5 runs (at most 128 atoms): from 96 s (1 face) to 7.2 min (13 faces) on 16 vCPUs (Intel Xeon), summing to 20 min.", "r²SCAN single point, 16 runs: from 22 s (36 atoms, 12 k-points, cell with vacuum) to 37 min (90 atoms, 60 k-points, cell with vacuum) on 16 vCPUs, summing to 97 min.", "r²SCAN single point, 6 runs: from 13 s (18 atoms, 60 k-points) to 56 s (36 atoms, 6 k-points, cell with vacuum) on 4 vCPUs, summing to 3.2 min.", "r²SCAN relaxation in a fixed cell, 6 runs (6 k-points, cell with vacuum): from 2.8 min (54 atoms, 12 steps) to 6.3 min (72 atoms, 12 steps) on 16 vCPUs (AMD EPYC), summing to 26 min.", "r²SCAN single point with band energies, 3 runs (12 k-points, bands at 29 k-points, cell with vacuum): from 2.5 min (54 atoms) to 6.1 min (72 atoms) on 16 vCPUs, summing to 14 min.", "r²SCAN single point with band energies (18 atoms, 36 k-points, bands at 1 k-point): 12 s on 4 vCPUs (AMD EPYC).", "HSE06 single point, 4 runs: from 39 s (18 atoms, 36 k-points) to 16 min (54 atoms, 6 k-points, cell with vacuum) on 16 vCPUs, summing to 27 min.", "Together these used 49 vCPU-hours.", "These runs were for 6 cuts of its faces together."]}}